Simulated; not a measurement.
{"formula": "Ge4SeS3", "space_group": "P-1", "property": "vacancy", "of": {"defect": "Se vacancy", "charge": 0}, "method": {"name": "r²SCAN+rVV10 supercell, relaxed in a fixed cell", "program": "dft", "known_error": "In 25 pure metals the vacancy's energy was 0.3 eV from the measured one on average and up to 1.1 eV off, and five vacancies other than O's in compounds with a gap were 0.2 to 1.1 eV too low; no alloy or metallic compound was checked, and of magnetic compounds only two oxides, whose O vacancies were 0.3 and 0.9 eV too high."}, "notes": ["It is in a supercell of 64 atoms that repeats every 11.5 Å.", "In the compound the chemical potential of Se is at most its element's, and wherever it is lower, the vacancy costs less by as much.", "Only the neutral defect was calculated, though in a crystal with a gap a charged one may cost less.", "The remaining notes are on the crystal's structure and ground state.", "The gap in r²SCAN+rVV10 is typically 20 to 30% too narrow, by our tests."], "structure": {"cell": {"a": 5.772, "b": 5.772, "c": 11.264, "alpha": 101.97, "beta": 101.65, "gamma": 101.43}, "sites": [["Ge", "2i", 0.114, 0.2517, 0.117], ["Ge", "2i", 0.2436, 0.624, 0.6295], ["Ge", "2i", 0.2426, 0.8628, 0.3712], ["Ge", "2i", 0.3783, 0.2492, 0.8776], ["Se", "2i", 0.2989, 0.2984, 0.3498], ["S", "2i", 0.194, 0.2135, 0.6569], ["S", "2i", 0.2077, 0.6945, 0.1495], ["S", "2i", 0.2967, 0.8087, 0.8512]], "relaxed_in": "r²SCAN+rVV10", "starting_structure": "an ordered model of a disordered alloy, made by putting other elements into a structure from the Materials Project or the Crystallography Open Database and relaxing it with the learned potential PET-OMat"}, "values": {"formation_energy_with_its_atom_put_in_its_element_eV": 2.32, "the_same_with_no_atom_moved_eV": 2.82, "element_as": "trigonal Se (space group P3_121)", "change_of_net_moment_muB": 0.0}, "ground_state": {"method": "r²SCAN+rVV10", "program": "dft", "energy_above_hull_meV_per_atom": 27, "magnetic_order": "none"}, "notes_on_the_results": {"notes": ["Relaxing moves the nearest atoms: 3 Ge by 0.29 to 0.47 Å inwards. The distances that shorten by 0.4 Å or more, to under 3.6 Å, are 1 Ge–Ge from 3.76 to 3.08 Å and 2 Ge–Ge from 4.03 to 3.29 Å.", "The crystal's gap in r²SCAN+rVV10 is 1.24 eV, and the vacancy leaves no level deep in it, and no free electrons or holes. Its filled levels lie in the valence band or near it, so any electrons that it frees lie that low, which doesn't rule out a deep donor.", "A learned potential (PET-OMat) gave DFT its first guess, and found no other low minimum by pushing the atoms around this vacancy. From the undistorted crystal, DFT reached the same energy."]}, "run_times": {"this_property": ["The learned potential PET-OMat, relaxations of a supercell with a vacancy (63 atoms, 1 defect position): 37 s on 16 vCPUs (Intel Xeon).", "r²SCAN+rVV10 relaxation in a fixed cell, 3 runs (8 k-points): from 49 s (64 atoms, 5 steps) to 69 s (63 atoms, 9 steps) on 16 vCPUs (AMD EPYC), summing to 3.0 min.", "r²SCAN+rVV10 single point, 5 runs: from 6 s (16 atoms, 72 k-points) to 63 s (63 atoms, 8 k-points, spin-polarised) on 16 vCPUs (AMD EPYC), summing to 3.5 min.", "r²SCAN+rVV10 single point, 2 runs: 10 s (16 atoms, 32 k-points) and 2.0 min (63 atoms, 8 k-points, spin-polarised) on 4 vCPUs (AMD EPYC 9R45).", "r²SCAN+rVV10 single point (63 atoms, 8 k-points): 4 s on one H100 GPU.", "Together these used 2.1 vCPU-hours and 4 s of an H100.", "Its runs, timed or not, include those on the perfect crystal, but not any shared ones behind its element's energy."]}}